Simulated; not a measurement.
{"series": "addition to dangling bonds, as the face changes (reaction: C₂H₂(g) → C₂H₂*; crystal: 4H-SiC; cover of the other sites: H; site: an atom of a step's edge and a top atom bonded to it)", "what_changes": "the face", "about": "These values are gathered from the members' own records, and the series may have further members that aren't given here. A pair of members is compared in the methods that have both. The methods disagree on it if two put it in opposite orders, each by more than any stated margin, and it's otherwise too close to tell if one is within that margin. Signs are counted likewise. A percentage is null where the mean size is within the margin. Agreement between methods doesn't show that they're right.", "quantities": [{"quantity": "the barrier from the lowest earlier minimum on the surface to the saddle, in eV", "methods_and_checks": ["Plane-wave PAW DFT on slabs in the DFT code, with no zero-point terms. A learned potential proposed the structures, r²SCAN+rVV10 converged them, and any other method is a single point on those. This sort of step missed our check against measurements. Against the measured activation energy of acetylene's sticking on Si(001), with zero-point terms added and the lowest of our mechanisms, r²SCAN+rVV10 was 0.50 eV too low (311% of its size). On the same structures the error was 0.48 eV (302%) in HSE06-D3(BJ), 0.41 eV (255%) in rev-vdW-DF2, 0.01 eV (6%) in RPBE. An apparent activation energy of sticking is only a rough measure of the saddle's energy from the gas. RPBE has no dispersion term, so can put a state that dispersion binds, as it does a large adsorbed molecule, far too high. The methods' agreement is therefore also counted without it."], "members": [{"member": "(000-1) with bilayer steps, at an atom of a step's edge and a top atom bonded to it (bare Si and bare C)", "r²SCAN+rVV10": 0.16, "HSE06-D3(BJ)": 0.18, "rev-vdW-DF2": 0.19, "RPBE": 0.33, "ωB97M-V": 0.27}, {"member": "(0001) with bilayer steps, at an atom of a step's edge and a top atom bonded to it (bare C and bare Si)", "r²SCAN+rVV10": 0.05, "HSE06-D3(BJ)": 0.1, "rev-vdW-DF2": 0.05, "RPBE": 0.07, "ωB97M-V": 0.18}], "agreement": {"margin": 0.03, "all methods but RPBE": {"on_each_member's_sign": {"agree": 2, "disagree": 0}, "on_each_pair's_order": {"agree": 1, "disagree": 0}}, "all methods": {"on_each_member's_sign": {"agree": 2, "disagree": 0}, "on_each_pair's_order": {"agree": 1, "disagree": 0}}, "HSE06-D3(BJ) against r²SCAN+rVV10": {"on_each_member's_sign": {"agree": 2, "disagree": 0}, "on_each_pair's_order": {"agree": 1, "disagree": 0}, "mean_difference": 0.035, "mean_absolute_difference_as_percent_of_the_mean_size": 33.3, "mean_absolute_difference_in_changes_between_members_as_percent_of_their_mean_size": 27.3}, "rev-vdW-DF2 against r²SCAN+rVV10": {"on_each_member's_sign": {"agree": 2, "disagree": 0}, "on_each_pair's_order": {"agree": 1, "disagree": 0}, "mean_difference": 0.015, "mean_absolute_difference_as_percent_of_the_mean_size": 14.3, "mean_absolute_difference_in_changes_between_members_as_percent_of_their_mean_size": 27.3}, "ωB97M-V against r²SCAN+rVV10": {"on_each_member's_sign": {"agree": 2, "disagree": 0}, "on_each_pair's_order": {"agree": 1, "disagree": 0}, "mean_difference": 0.12, "mean_absolute_difference_as_percent_of_the_mean_size": 114.3, "mean_absolute_difference_in_changes_between_members_as_percent_of_their_mean_size": 18.2}, "RPBE against r²SCAN+rVV10": {"on_each_member's_sign": {"agree": 2, "disagree": 0}, "on_each_pair's_order": {"agree": 1, "disagree": 0}, "mean_difference": 0.095, "mean_absolute_difference_as_percent_of_the_mean_size": 90.5, "mean_absolute_difference_in_changes_between_members_as_percent_of_their_mean_size": 136.4}}}, {"quantity": "the largest rise on the whole way from the reactants to the products, any desorption included, in eV", "methods_and_checks": ["Plane-wave PAW DFT on slabs in the DFT code, with no zero-point terms. A learned potential proposed the structures, r²SCAN+rVV10 converged them, and any other method is a single point on those. This sort of step missed our check against measurements. Against the measured activation energy of acetylene's sticking on Si(001), with zero-point terms added and the lowest of our mechanisms, r²SCAN+rVV10 was 0.50 eV too low (311% of its size). On the same structures the error was 0.48 eV (302%) in HSE06-D3(BJ), 0.41 eV (255%) in rev-vdW-DF2, 0.01 eV (6%) in RPBE. An apparent activation energy of sticking is only a rough measure of the saddle's energy from the gas. RPBE has no dispersion term, so can put a state that dispersion binds, as it does a large adsorbed molecule, far too high. The methods' agreement is therefore also counted without it."], "members": [{"member": "(000-1) with bilayer steps, at an atom of a step's edge and a top atom bonded to it (bare Si and bare C)", "r²SCAN+rVV10": 0.16, "HSE06-D3(BJ)": 0.18, "rev-vdW-DF2": 0.19, "RPBE": 0.44, "ωB97M-V": 0.27}, {"member": "(0001) with bilayer steps, at an atom of a step's edge and a top atom bonded to it (bare C and bare Si)", "r²SCAN+rVV10": 0.05, "HSE06-D3(BJ)": 0.1, "rev-vdW-DF2": 0.05, "RPBE": 0.07, "ωB97M-V": 0.18}], "agreement": {"margin": 0.03, "all methods but RPBE": {"on_each_member's_sign": {"agree": 2, "disagree": 0}, "on_each_pair's_order": {"agree": 1, "disagree": 0}}, "all methods": {"on_each_member's_sign": {"agree": 2, "disagree": 0}, "on_each_pair's_order": {"agree": 1, "disagree": 0}}, "HSE06-D3(BJ) against r²SCAN+rVV10": {"on_each_member's_sign": {"agree": 2, "disagree": 0}, "on_each_pair's_order": {"agree": 1, "disagree": 0}, "mean_difference": 0.035, "mean_absolute_difference_as_percent_of_the_mean_size": 33.3, "mean_absolute_difference_in_changes_between_members_as_percent_of_their_mean_size": 27.3}, "rev-vdW-DF2 against r²SCAN+rVV10": {"on_each_member's_sign": {"agree": 2, "disagree": 0}, "on_each_pair's_order": {"agree": 1, "disagree": 0}, "mean_difference": 0.015, "mean_absolute_difference_as_percent_of_the_mean_size": 14.3, "mean_absolute_difference_in_changes_between_members_as_percent_of_their_mean_size": 27.3}, "ωB97M-V against r²SCAN+rVV10": {"on_each_member's_sign": {"agree": 2, "disagree": 0}, "on_each_pair's_order": {"agree": 1, "disagree": 0}, "mean_difference": 0.12, "mean_absolute_difference_as_percent_of_the_mean_size": 114.3, "mean_absolute_difference_in_changes_between_members_as_percent_of_their_mean_size": 18.2}, "RPBE against r²SCAN+rVV10": {"on_each_member's_sign": {"agree": 2, "disagree": 0}, "on_each_pair's_order": {"agree": 1, "disagree": 0}, "mean_difference": 0.15, "mean_absolute_difference_as_percent_of_the_mean_size": 142.9, "mean_absolute_difference_in_changes_between_members_as_percent_of_their_mean_size": 236.4}}}, {"quantity": "the saddle's energy from the gas, in eV", "methods_and_checks": ["Plane-wave PAW DFT on slabs in the DFT code, with no zero-point terms. A learned potential proposed the structures, r²SCAN+rVV10 converged them, and any other method is a single point on those. This sort of step missed our check against measurements. Against the measured activation energy of acetylene's sticking on Si(001), with zero-point terms added and the lowest of our mechanisms, r²SCAN+rVV10 was 0.50 eV too low (311% of its size). On the same structures the error was 0.48 eV (302%) in HSE06-D3(BJ), 0.41 eV (255%) in rev-vdW-DF2, 0.01 eV (6%) in RPBE. An apparent activation energy of sticking is only a rough measure of the saddle's energy from the gas. RPBE has no dispersion term, so can put a state that dispersion binds, as it does a large adsorbed molecule, far too high. The methods' agreement is therefore also counted without it."], "members": [{"member": "(000-1) with bilayer steps, at an atom of a step's edge and a top atom bonded to it (bare Si and bare C)", "r²SCAN+rVV10": -0.22, "HSE06-D3(BJ)": -0.28, "rev-vdW-DF2": -0.16, "RPBE": 0.44, "ωB97M-V": -0.17}, {"member": "(0001) with bilayer steps, at an atom of a step's edge and a top atom bonded to it (bare C and bare Si)", "r²SCAN+rVV10": -0.59, "HSE06-D3(BJ)": -0.62, "rev-vdW-DF2": -0.49, "RPBE": 0.03, "ωB97M-V": -0.5}], "agreement": {"margin": 0.03, "all methods but RPBE": {"on_each_member's_sign": {"agree": 2, "disagree": 0}, "on_each_pair's_order": {"agree": 1, "disagree": 0}}, "all methods": {"on_each_member's_sign": {"agree": 0, "disagree": 1, "too_close_to_tell": 1}, "on_each_pair's_order": {"agree": 1, "disagree": 0}}, "HSE06-D3(BJ) against r²SCAN+rVV10": {"on_each_member's_sign": {"agree": 2, "disagree": 0}, "on_each_pair's_order": {"agree": 1, "disagree": 0}, "mean_difference": -0.045, "mean_absolute_difference_as_percent_of_the_mean_size": 11.1, "mean_absolute_difference_in_changes_between_members_as_percent_of_their_mean_size": 8.1}, "rev-vdW-DF2 against r²SCAN+rVV10": {"on_each_member's_sign": {"agree": 2, "disagree": 0}, "on_each_pair's_order": {"agree": 1, "disagree": 0}, "mean_difference": 0.08, "mean_absolute_difference_as_percent_of_the_mean_size": 19.8, "mean_absolute_difference_in_changes_between_members_as_percent_of_their_mean_size": 10.8}, "ωB97M-V against r²SCAN+rVV10": {"on_each_member's_sign": {"agree": 2, "disagree": 0}, "on_each_pair's_order": {"agree": 1, "disagree": 0}, "mean_difference": 0.07, "mean_absolute_difference_as_percent_of_the_mean_size": 17.3, "mean_absolute_difference_in_changes_between_members_as_percent_of_their_mean_size": 10.8}, "RPBE against r²SCAN+rVV10": {"on_each_member's_sign": {"agree": 0, "disagree": 1, "too_close_to_tell": 1}, "on_each_pair's_order": {"agree": 1, "disagree": 0}, "mean_difference": 0.64, "mean_absolute_difference_as_percent_of_the_mean_size": 158.0, "mean_absolute_difference_in_changes_between_members_as_percent_of_their_mean_size": 10.8}}}, {"quantity": "the adsorption energy, in eV", "methods_and_checks": ["Plane-wave PAW DFT on slabs in the DFT code, with no zero-point terms. A learned potential proposed the structures, r²SCAN+rVV10 converged them, and any other method is a single point on those. This sort of step missed our check against measurements. Against the measured activation energy of acetylene's sticking on Si(001), with zero-point terms added and the lowest of our mechanisms, r²SCAN+rVV10 was 0.50 eV too low (311% of its size). On the same structures the error was 0.48 eV (302%) in HSE06-D3(BJ), 0.41 eV (255%) in rev-vdW-DF2, 0.01 eV (6%) in RPBE. An apparent activation energy of sticking is only a rough measure of the saddle's energy from the gas. RPBE has no dispersion term, so can put a state that dispersion binds, as it does a large adsorbed molecule, far too high. The methods' agreement is therefore also counted without it."], "members": [{"member": "(000-1) with bilayer steps, at an atom of a step's edge and a top atom bonded to it (bare Si and bare C)", "r²SCAN+rVV10": -0.39, "HSE06-D3(BJ)": -0.46, "rev-vdW-DF2": -0.35, "RPBE": 0.11, "ωB97M-V": -0.44}, {"member": "(0001) with bilayer steps, at an atom of a step's edge and a top atom bonded to it (bare C and bare Si)", "r²SCAN+rVV10": -0.64, "HSE06-D3(BJ)": -0.71, "rev-vdW-DF2": -0.54, "RPBE": -0.04, "ωB97M-V": -0.68}], "agreement": {"margin": 0.03, "all methods but RPBE": {"on_each_member's_sign": {"agree": 2, "disagree": 0}, "on_each_pair's_order": {"agree": 1, "disagree": 0}}, "all methods": {"on_each_member's_sign": {"agree": 1, "disagree": 1}, "on_each_pair's_order": {"agree": 1, "disagree": 0}}, "HSE06-D3(BJ) against r²SCAN+rVV10": {"on_each_member's_sign": {"agree": 2, "disagree": 0}, "on_each_pair's_order": {"agree": 1, "disagree": 0}, "mean_difference": -0.07, "mean_absolute_difference_as_percent_of_the_mean_size": 13.6, "mean_absolute_difference_in_changes_between_members_as_percent_of_their_mean_size": 0.0}, "rev-vdW-DF2 against r²SCAN+rVV10": {"on_each_member's_sign": {"agree": 2, "disagree": 0}, "on_each_pair's_order": {"agree": 1, "disagree": 0}, "mean_difference": 0.07, "mean_absolute_difference_as_percent_of_the_mean_size": 13.6, "mean_absolute_difference_in_changes_between_members_as_percent_of_their_mean_size": 24.0}, "ωB97M-V against r²SCAN+rVV10": {"on_each_member's_sign": {"agree": 2, "disagree": 0}, "on_each_pair's_order": {"agree": 1, "disagree": 0}, "mean_difference": -0.045, "mean_absolute_difference_as_percent_of_the_mean_size": 8.7, "mean_absolute_difference_in_changes_between_members_as_percent_of_their_mean_size": 4.0}, "RPBE against r²SCAN+rVV10": {"on_each_member's_sign": {"agree": 1, "disagree": 1}, "on_each_pair's_order": {"agree": 1, "disagree": 0}, "mean_difference": 0.55, "mean_absolute_difference_as_percent_of_the_mean_size": 106.8, "mean_absolute_difference_in_changes_between_members_as_percent_of_their_mean_size": 40.0}}}, {"quantity": "the reaction energy, in eV", "methods_and_checks": ["Plane-wave PAW DFT on slabs in the DFT code, with no zero-point terms. A learned potential proposed the structures, r²SCAN+rVV10 converged them, and any other method is a single point on those. This sort of step missed our check against measurements. Against the measured activation energy of acetylene's sticking on Si(001), with zero-point terms added and the lowest of our mechanisms, r²SCAN+rVV10 was 0.50 eV too low (311% of its size). On the same structures the error was 0.48 eV (302%) in HSE06-D3(BJ), 0.41 eV (255%) in rev-vdW-DF2, 0.01 eV (6%) in RPBE. An apparent activation energy of sticking is only a rough measure of the saddle's energy from the gas. RPBE has no dispersion term, so can put a state that dispersion binds, as it does a large adsorbed molecule, far too high. The methods' agreement is therefore also counted without it."], "members": [{"member": "(000-1) with bilayer steps, at an atom of a step's edge and a top atom bonded to it (bare Si and bare C)", "r²SCAN+rVV10": -2.83, "HSE06-D3(BJ)": -3.02, "rev-vdW-DF2": -2.7, "RPBE": -2.14, "ωB97M-V": -2.81}, {"member": "(0001) with bilayer steps, at an atom of a step's edge and a top atom bonded to it (bare C and bare Si)", "r²SCAN+rVV10": -3.0, "HSE06-D3(BJ)": -3.19, "rev-vdW-DF2": -2.86, "RPBE": -2.27, "ωB97M-V": -2.97}], "agreement": {"margin": 0.03, "all methods but RPBE": {"on_each_member's_sign": {"agree": 2, "disagree": 0}, "on_each_pair's_order": {"agree": 1, "disagree": 0}}, "all methods": {"on_each_member's_sign": {"agree": 2, "disagree": 0}, "on_each_pair's_order": {"agree": 1, "disagree": 0}}, "HSE06-D3(BJ) against r²SCAN+rVV10": {"on_each_member's_sign": {"agree": 2, "disagree": 0}, "on_each_pair's_order": {"agree": 1, "disagree": 0}, "mean_difference": -0.19, "mean_absolute_difference_as_percent_of_the_mean_size": 6.5, "mean_absolute_difference_in_changes_between_members_as_percent_of_their_mean_size": 0.0}, "rev-vdW-DF2 against r²SCAN+rVV10": {"on_each_member's_sign": {"agree": 2, "disagree": 0}, "on_each_pair's_order": {"agree": 1, "disagree": 0}, "mean_difference": 0.135, "mean_absolute_difference_as_percent_of_the_mean_size": 4.6, "mean_absolute_difference_in_changes_between_members_as_percent_of_their_mean_size": 5.9}, "ωB97M-V against r²SCAN+rVV10": {"on_each_member's_sign": {"agree": 2, "disagree": 0}, "on_each_pair's_order": {"agree": 1, "disagree": 0}, "mean_difference": 0.025, "mean_absolute_difference_as_percent_of_the_mean_size": 0.9, "mean_absolute_difference_in_changes_between_members_as_percent_of_their_mean_size": 5.9}, "RPBE against r²SCAN+rVV10": {"on_each_member's_sign": {"agree": 2, "disagree": 0}, "on_each_pair's_order": {"agree": 1, "disagree": 0}, "mean_difference": 0.71, "mean_absolute_difference_as_percent_of_the_mean_size": 24.4, "mean_absolute_difference_in_changes_between_members_as_percent_of_their_mean_size": 23.5}}}]}